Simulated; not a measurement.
{"molecule": "SF2", "what": "The cross section and rate for the ionisation of sulfur difluoride by electrons, with its polarisability, in the gas", "formula": "F2S", "about": "Each species is calculated as one molecule in vacuum, in its lowest form found. Molecules are chosen to fill series, and some have never been made.", "series": ["The ions of MF2, in the gas", "The ions of SFX, in the gas", "The ions of SX2, in the gas", "The ions of SOₙF2, in the gas", "The ions of SFₙ, in the gas", "The ions of SF₂₋ₙClₙ, in the gas", "The ions of SF₂₋ₙBrₙ, in the gas"], "method": {"structure": "The lowest form found of the neutral, a singlet, from starts that the learned potential OrbMol-v2 proposed. It was relaxed in ωB97X-D3(BJ), in PySCF.", "cross_section": "The binary-encounter-Bethe (BEB) model of Kim and Rudd (Phys. Rev. A 50, 3954), a formula with no fitted constant, on the binding and kinetic energies of Hartree–Fock orbitals from PySCF 2.15.1. Those are in def2-TZVP. The level with the largest share (95%) of the orbital that ωB97X-D3(BJ)'s ion lacks is moved to ωB97M-V's vertical ionisation energy, as is any that lies above that, and the others keep Hartree–Fock's energies, which are often too deep. The rates depend strongly on those levels, so they're rougher than the peak. It's the total over all the ions that a collision gives, but leaves out excitation followed by autoionisation. Orbitals of like energies are listed together. Atoms beyond Ne have that basis uncontracted, and SBKJC core potentials, after Huo and Kim (Chem. Phys. Lett. 319, 576). Ionisation from those cores is left out.", "on_G₀W₀'s_levels": "The same sum, on ωB97X-D3(BJ)'s orbitals in that basis, with their binding energies from PySCF's G₀W₀ (density-fitted, by analytic continuation), and with no level moved. Each estimates a band of the photoelectron spectrum, without spin–orbit coupling, though beyond about 20 eV a real band often breaks up into satellites. Levels that DFT puts deeper than 40 eV only keep DFT's energies, and are marked so. A level's make-up is Löwdin's, in the free atoms' orbitals.", "dipole_and_polarisability": "ωB97M-V without its VV10 term, in PySCF, with all electrons in x2c-TZVPPall and diffuse functions. The polarisability is the electronic part alone, from the dipole in small static fields."}, "checks_against_measurements": ["On 13 measured peak cross sections of main-group molecules (etchants, CO2 and halides of Si, Ga, Ge and Sn), BEB on Hartree–Fock's levels is off by a mean of 1.54 Å² (20.6%), and it misses the limits that were set beforehand (20% in values, 50% in their differences, and 85% of those with the right sign). Its mean signed error is -9.8%, and its largest is 3.71 Å². Its differences between related molecules are 38% off, and 10 of the 11 that are clearly not zero have the right sign. On those 13, BEB on G₀W₀'s levels is off by 22.7%, and misses the limits too. On 7 more (alcohols, oxides of nitrogen and C2H2), which are too few to judge, the two are off by 12.5% and 20.6%, or 16.1% and 19.5% with a rough value for SiMe4.", "The rates, and the cross sections away from the peak, aren't checked.", "On 240 measured photoelectron bands up to 20 eV, of 50 small closed-shell molecules with no metal (matched in order), G₀W₀ is off by a mean of 0.24 eV (1.6%) and at most 1.0 eV, which passes the limit of 3% that was set beforehand. On 58 measured first bands of closed shells, many with heavy atoms, G₀W₀ is off by a mean of 0.15 eV (1.3%) and at most 0.5 eV, which passes the limit of 3% that was set beforehand. Radicals' aren't checked.", "On 16 measured polarisabilities (of hydrides, halides, three metallocenes and OsO4), ωB97M-V is off by a mean of 0.31 Å³ (3.6%), which passes the limit of 6% that was set beforehand, as do its trends. It had no case like this one, so this counts as unchecked."], "vertical_ionisation_energy_eV": {"ωB97M-V": 10.25, "PBE0-D3(BJ)": 10.16, "r²SCAN-D4": 9.97, "B2GP-PLYP-D3(BJ)": 10.2, "CCSD(T)": 10.29}, "Hartree–Fock_orbitals_[binding_eV,kinetic_eV,electrons]": [[10.8, 35.9, 2, "moved to the ionisation energy"], [16.4, 55.9, 2], [18.3, 89.3, 2], [19.2, 86.9, 2], [20.4, 72.2, 4], [21.1, 74.0, 2], [26.8, 47.6, 2], [44.4, 104.6, 2], [45.5, 94.1, 2], [717.0, 1013.4, 4]], "BEB_cross_section_Å²": {"12 eV": 0.207, "15 eV": 0.549, "20 eV": 1.12, "30 eV": 2.56, "50 eV": 4.09, "70 eV": 4.67, "100 eV": 4.86, "200 eV": 4.26, "500 eV": 2.72, "1000 eV": 1.71}, "its_peak": {"eV": 98, "Å²": 4.86}, "BEB_rate_coefficient_for_Maxwellian_electrons_m³_per_s": {"kT = 2 eV": {"value": 9.3e-17, "with_the_methods'_highest_and_lowest_ionisation_energies": [9.1e-17, 1.1e-16]}, "kT = 3 eV": {"value": 7.2e-16, "with_the_methods'_highest_and_lowest_ionisation_energies": [7.1e-16, 8.2e-16]}, "kT = 5 eV": {"value": 4.7e-15, "with_the_methods'_highest_and_lowest_ionisation_energies": [4.6e-15, 5.1e-15]}, "kT = 10 eV": {"value": 2.6e-14, "with_the_methods'_highest_and_lowest_ionisation_energies": [2.6e-14, 2.7e-14]}}, "on_G₀W₀'s_levels": {"G₀W₀_levels_[binding_eV,kinetic_eV,electrons,make-up]": [[10.2, 41.6, 2, "79% S 3p, 21% F 2p"], [15.4, 65.5, 2, "60% F 2p, 22% S 3s"], [16.1, 90.4, 2, "99% F 2p"], [16.7, 87.1, 2, "99% F 2p"], [17.9, 68.2, 2, "79% F 2p, 21% S 3p"], [18.3, 64.3, 2, "74% F 2p"], [19.4, 75.7, 2, "79% F 2p"], [24.3, 49.8, 2, "49% S 3s, 35% F 2p"], [38.2, 105.1, 2, "89% F 2s"], [39.2, 91.5, 2, "78% F 2s"], [675.1, 1012.9, 4, "100% F 1s", "DFT's"]], "BEB_cross_section_Å²": {"12 eV": 0.189, "15 eV": 0.502, "20 eV": 1.28, "30 eV": 2.95, "50 eV": 4.64, "70 eV": 5.27, "100 eV": 5.46, "200 eV": 4.77, "500 eV": 3.03, "1000 eV": 1.9}, "its_peak": {"eV": 97, "Å²": 5.46}, "BEB_rate_coefficient_for_Maxwellian_electrons_m³_per_s": {"kT = 2 eV": 8.9e-17, "kT = 3 eV": 7.3e-16, "kT = 5 eV": 5.1e-15, "kT = 10 eV": 3e-14}, "agreement": "Its first level, at 10.24 eV, is within 1% of ωB97M-V's vertical ionisation energy. Its peak is 12% above that on Hartree–Fock's levels, and its rate at kT = 3 eV is 1% above theirs."}, "in_ωB97M-V": {"dipole_moment_D": 1.09, "mean_polarisability_Å³": 3.56}, "atoms_in_ωB97X-D3(BJ)_Å": "S 0.000 0.000 0.000; F -1.577 -0.026 -0.232; F 0.363 -1.388 -0.694", "run_times": ["ωB97X-D3(BJ) relaxations of a neutral species, with its vibrations, and its single points in four functionals and with spin–orbit coupling, and its ions at that structure, its Hartree–Fock orbitals and its dipole in small fields, in PySCF (3 atoms): 78 s on 4 vCPUs (AMD EPYC).", "ωB97X-D3(BJ) single points of a neutral and its cation, with the neutral's Hartree–Fock orbitals and G0W0 levels, in PySCF (3 atoms): 17 s on 4 vCPUs (AMD EPYC)."]}